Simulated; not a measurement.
{"formula": "PaAs", "space_group": "Fm-3m", "property": "relaxed structure and formation energy", "method": {"name": "r²SCAN", "program": "dft", "known_error": "On compounds of Pa to Cm in our tests, with or without rVV10, it missed over 50 measured formation enthalpies by 0.07 to 0.08 eV per atom and 147 volumes by 2.2% on average."}, "notes": ["A learned potential took the relaxation's first steps, and DFT finished it. No distortion of lower symmetry was looked for, except any that an order of spins or orbitals brings, so the crystal may be unstable against one.", "The values with spin–orbit coupling rest on a further run, with no atom moved. All the others leave it out. With Pa to Cm we haven't tested the coupling's effect on the formation energy against measurement, and it can differ much between functionals and between programs.", "The hull is built from a list of measured and predicted phases of these elements, in the same method. Most of those were relaxed by a learned potential and then loosely by DFT, which in a few left the potential's cell as it was.", "In our tests the cohesive energies of Th to Cm missed by up to 1 eV per atom.", "The states at the Fermi level are averaged over about 0.1 eV.", "Few compounds of Pa have been made, so a missing competing phase is likelier than usual.", "Protactinium has no stable isotope, so this crystal is radioactive.", "DFT can miss strong correlation in the 5f bands of protactinium, so the real states at the Fermi level may be quite different."], "values": {"formation_energy_eV_per_atom": -1.205, "energy_above_hull_meV_per_atom": 0, "cohesive_energy_eV_per_atom": 5.83, "band_gap_eV": 0.0, "states_at_fermi_level_per_eV_per_atom": 0.82, "unenhanced_sommerfeld_coefficient_mJ_per_K2_per_mol_of_atoms": 1.93, "density_g_per_cm3": 10.52, "volume_Å3_per_atom": 24.16, "magnetic_order": "none", "formation_energy_with_spin_orbit_eV_per_atom": -1.238, "band_gap_with_spin_orbit_eV": 0.0, "states_at_fermi_level_with_spin_orbit_per_eV_per_atom": 0.93, "dimensions_of_bonding": 3, "is_polar": false, "nearest_neighbours_Å": {"Pa–As": 2.89}, "neighbours": {"Pa": "6 As at 2.89 Å [PaAs₆ octahedron]", "As": "6 Pa at 2.89 Å"}, "lowest_mixture_of_other_formulas": [{"formula": "Pa3As4", "space_group": "I-43d", "share_of_atoms": 0.84, "formation_energy_eV_per_atom": -1.183, "structure_is_from": "the Materials Project"}, {"formula": "Pa7As", "space_group": "Fm-3m", "share_of_atoms": 0.16, "formation_energy_eV_per_atom": -0.284, "structure_is_from": "Alexandria"}], "energy_above_that_mixture_meV_per_atom": -166}, "structure": {"cell": {"a": 5.782}, "sites": [["Pa", "4a", 0, 0, 0], ["As", "4b", 0.5, 0.5, 0.5]], "relaxed_in": "r²SCAN", "before_relaxation": {"source": "a calculated one from the Materials Project", "space_group": "Fm-3m", "cell": {"a": 5.781}, "sites": [["Pa", "4a", 0, 0, 0], ["As", "4b", 0.5, 0.5, 0.5]]}}, "notes_on_the_results": {"notes": ["Through its 6 As, Pa shares edges with 12 Pa, and corners with 6 Pa (Pa–As–Pa 180°).", "The formation energy is relative to tetragonal Pa and black As (not its usual form).", "Learned potentials relaxed some other structures of this formula and put them higher, and DFT didn't calculate them. The nearest is in space group P6_3/mmc, and is estimated to lie about 105 meV per atom higher.", "The relaxed crystal is itself among the listed phases, one from the Materials Project, and the Materials Project or the COD lists a sample in its space group.", "No lower state came from starting with parallel or opposed spins."]}, "run_times": {"relaxation_and_ground_state": ["r²SCAN single point, 7 runs: from 3 s (2 atoms, 6×6×6 k-mesh, spin-polarised) to 21 s (4 atoms, 500 k-points, spin-polarised, light settings) on 4 vCPUs, summing to 59 s.", "r²SCAN relaxation (2 atoms, 12×12×12 k-mesh, 5 steps): 49 s on 4 vCPUs (AMD EPYC 7571).", "r²SCAN relaxation (2 atoms, 16×16×16 k-mesh, 4 steps): 5 s on one H100 GPU.", "r²SCAN single point with band energies (2 atoms, 1,024 k-points, bands at 145 k-points): 4 s on 4 vCPUs (Intel Xeon Platinum 8488C).", "r²SCAN single point with density of states (2 atoms, 14×14×14 k-mesh): 6 s on 4 vCPUs (Intel Xeon 6975P-C).", "r²SCAN+SOC single point with density of states (2 atoms, 14×14×14 k-mesh): 5 s on one H100 GPU.", "Together these used 7.9 vCPU-minutes and 10 s of an H100."]}}